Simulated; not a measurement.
{"material": "amorphous SiO₂/largely crystalline HfO₂ with an oxide layer of 75% Ge and 25% Gd", "family": "dipole layers between amorphous silica and largely crystalline hafnia", "design": {"dopant": "Gd", "codopant": "Ge", "share": 75}, "added_cations_1e14_per_cm2": {"Gd": 1.81, "Ge": 5.44}, "method": "Learned potentials made this structure. NEP89 quenched the two films, and PET-MAD relaxed them, and then, with every mass set to 25 u, melted the middle of the stack at 5000 K, held it at 3200 K for 4.5 ps, cooled it to 1400 K in 9 ps and then to 100 K, and relaxed it. r²SCAN in VASP at 420 eV (PAW, Γ point, dipole correction) then relaxed it for up to 12 steps, towards 0.12 eV/Å. Atoms tagged 0 stayed where the potentials put them, and those tagged 2 moved as one body. A threshold shift is the vacuum step of a blank, which is the same stack with a layer of HfO₂, less this stack's. The learned potential is poor for open 4f shells, so it melted Y in place of Gd, and only the DFT relaxation tells the two apart. There Gd is trivalent, with its 4f electrons held in the core, so their levels are left out of the gap. Our DFT code has no PAW file of Eu, Gd or Yb with 4f in the core, so VASP calculated these cells. The undoped ones are our DFT code's.", "check_against_measurements": "This method missed its check: for six elements, differences between mean shifts were 0.32 V off, where 0.25 was allowed and predicting no change gives 0.44. That supports a large change's direction, and not its size. The other quantities are unchecked. Measured with Gd alone, in other stacks: about −0.35 V from a cap of unknown dose, though +0.11 V without the gate's silicon overlayer (Caraveo-Frescas et al., Applied Physics Letters, 2012). No measured shift was compared for Ge.", "limits": "There is no silicon channel, gate metal or fixed charge, and the layer was put at the interface by hand. The potentials have no explicit long-range electrostatics. PET-MAD's energies favour large dipoles more than r²SCAN's do, so it probably exaggerates differences between layers. The slab's free faces can set its gap. The melt's height is fixed by an assumed volume for each oxide, which the added thickness mostly repeats.", "note": "This is one small glass. Its step scatters from glass to glass by 0.6 to 1.2 V, depending on the layer, so only the mean of many is a prediction. A state's shares are of its weight inside VASP's PAW spheres, and another division would give other shares.", "zero_of_the_shifts": "The blank only adds HfO₂ to HfO₂, which should shift nothing, yet its vacuum step lies 0.26 ± 0.05 V from that of the stack with no layer, for an unknown cause. So the zero of these shifts is unsure by about that much, and those from the blank were mostly more negative than the measured ones. This layer's mean shift is negative from the blank and positive from the stack with no layer, so the calculation doesn't show which way it moves a threshold.", "threshold_shift_of_all_cells_V": {"mean": -0.176, "standard_error": 0.08, "cells": 125, "mean_from_the_stack_with_no_layer": 0.092}, "r2SCAN": {"vacuum_step_hafnia_less_silica_eV": -0.824, "slab_gap_eV": 4.086, "highest_filled_state_shares": {"Si": 0.0, "O": 0.93, "Hf": 0.06, "Ge": 0.01, "Gd": 0.01}, "lowest_empty_state_shares": {"Si": 0.04, "O": 0.49, "Hf": 0.09, "Ge": 0.34, "Gd": 0.04}, "threshold_shift_V": -0.716, "largest_force_left_eV_per_angstrom": 0.123, "dopants": {"Gd": {"effective_coordination_number": 5.4, "oxygen_bond_angstrom": 2.306, "share_of_its_oxygens_on_Si": 0.09, "share_of_its_oxygens_on_Hf": 0.82}, "Ge": {"effective_coordination_number": 4.24, "oxygen_bond_angstrom": 1.773, "share_of_its_oxygens_on_Si": 0.3, "share_of_its_oxygens_on_Hf": 0.61}}, "Si_O_Si_bridges": 43, "oxygens_on_one_Si": 10, "O_O_bonds": 0}, "structure_from_the_learned_potentials": {"cell_angstrom": [10.5, 10.5, 30.0], "elements": "Si O Si O O O O Si Si Si O Si Si O O O O O Si O O O Si Si O O Si O O Si Si O Si O O O O O Si O O Si O O O O O Si Si O O O O Si Si O O O O O O Si Si O O O O Si O Si O O O Hf Hf O Hf Hf O Hf Hf O O O O O O O O O Hf Hf Hf O O O O O O O Hf Hf Hf Hf O O O O Hf O O O Hf O O Hf O O O O O Hf O O O O O Hf O O O O Hf O Hf Hf Hf Hf O O O O O Hf O O Ge O Gd O Ge Ge O Ge O O O O O O Gd O Ge O O Ge O", "tags": "11111001000011011001110101010110000100111000010100101100000111001011101122211121121121111122211112121112121211111212221211212212111211111211122111111111111111111111111", "positions_angstrom": [[6.032, 5.98, 9.754], [8.04, 9.308, 12.444], [0.812, 3.789, 10.96], [1.78, 3.636, 12.26], [7.253, 0.195, 10.19], [4.228, 0.771, 6.351], [3.615, 0.023, 8.706], [0.43, 6.673, 10.396], [8.544, 1.323, 6.467], [1.654, 8.799, 6.971], [7.317, 7.693, 6.448], [6.32, 3.353, 6.503], [7.076, 5.633, 12.697], [5.354, 4.52, 9.52], [10.498, 6.438, 8.892], [5.784, 5.721, 13.607], [6.775, 6.012, 11.164], [3.289, 8.769, 6.802], [4.272, 9.977, 7.321], [5.651, 0.049, 12.069], [0.673, 0.389, 12.67], [8.198, 6.664, 13.162], [1.027, 1.058, 6.182], [5.85, 2.986, 9.538], [3.034, 5.487, 8.368], [4.784, 1.974, 10.255], [7.544, 6.204, 7.091], [10.037, 7.817, 11.102], [8.376, 9.32, 8.331], [4.793, 1.411, 11.791], [7.168, 2.813, 12.136], [3.107, 3.1, 7.477], [0.102, 6.146, 7.313], [7.594, 2.522, 5.918], [7.888, 10.376, 6.051], [10.334, 2.506, 11.122], [9.104, 5.886, 6.784], [1.35, 9.315, 8.513], [2.656, 4.873, 12.873], [9.762, 0.114, 10.311], [0.119, 5.248, 11.138], [2.081, 4.222, 8.012], [1.308, 1.248, 7.788], [0.946, 4.78, 7.005], [2.177, 1.953, 5.404], [1.651, 6.045, 13.51], [8.712, 1.345, 8.111], [7.255, 0.046, 11.809], [7.343, 9.203, 7.051], [6.665, 4.953, 6.511], [7.165, 2.978, 10.505], [1.139, 9.95, 5.924], [7.91, 1.402, 12.459], [3.283, 6.128, 9.95], [8.544, 0.18, 9.235], [5.803, 9.532, 7.443], [6.145, 2.661, 7.982], [0.892, 7.412, 6.663], [7.179, 6.339, 8.67], [8.418, 2.347, 15.358], [1.468, 3.741, 9.468], [0.335, 0.964, 11.168], [2.012, 0.276, 8.899], [4.918, 3.121, 5.666], [3.403, 5.365, 11.457], [10.025, 1.533, 5.822], [1.733, 0.808, 10.366], [0.427, 6.556, 14.476], [4.7, 6.923, 9.752], [3.613, 2.255, 6.177], [2.001, 7.073, 10.309], [8.89, 4.385, 17.886], [2.126, 9.771, 22.747], [9.132, 8.099, 23.877], [0.393, 5.663, 22.269], [0.784, 0.006, 16.651], [9.037, 2.758, 21.732], [9.588, 3.827, 16.017], [9.142, 4.673, 22.774], [3.945, 4.752, 19.137], [5.847, 8.148, 20.21], [7.383, 6.854, 24.005], [0.775, 7.224, 15.953], [7.411, 1.238, 21.519], [5.631, 1.707, 23.451], [2.135, 10.282, 19.269], [3.282, 1.993, 17.114], [5.678, 1.675, 19.793], [6.675, 6.411, 16.406], [0.671, 2.116, 18.262], [3.874, 0.372, 23.284], [7.375, 0.371, 23.296], [5.63, 8.108, 23.87], [4.12, 9.109, 20.294], [4.016, 3.835, 21.161], [2.518, 1.35, 14.896], [4.233, 9.472, 16.822], [3.885, 9.294, 24.587], [8.682, 7.43, 18.09], [9.133, 1.703, 23.467], [6.207, 8.536, 16.878], [4.274, 2.552, 15.341], [0.278, 0.503, 19.497], [3.893, 5.666, 22.267], [3.776, 6.356, 20.296], [2.132, 1.707, 23.449], [7.461, 6.426, 20.269], [2.122, 7.2, 22.07], [7.474, 0.659, 19.458], [3.741, 1.364, 21.486], [0.622, 1.176, 21.416], [5.754, 7.272, 18.446], [2.216, 2.797, 21.681], [5.643, 4.68, 22.764], [1.975, 7.56, 18.351], [0.372, 0.369, 23.294], [5.623, 7.2, 22.065], [3.883, 6.852, 24.008], [9.924, 5.327, 14.785], [0.378, 9.289, 24.596], [7.75, 4.137, 12.805], [7.285, 5.699, 18.27], [7.372, 9.292, 24.596], [7.37, 1.593, 17.718], [2.142, 4.677, 22.766], [0.383, 6.848, 24.014], [7.381, 3.764, 21.248], [7.398, 5.664, 22.267], [0.32, 3.678, 21.239], [9.17, 1.911, 19.865], [10.258, 7.975, 13.906], [5.632, 9.772, 22.735], [4.99, 5.778, 15.386], [0.349, 8.908, 20.455], [0.291, 4.191, 19.096], [9.143, 7.911, 20.043], [5.66, 2.662, 21.602], [2.129, 8.103, 23.876], [3.548, 4.33, 14.139], [9.246, 9.938, 18.711], [5.725, 1.216, 15.345], [9.136, 7.196, 22.069], [9.126, 9.767, 22.75], [2.267, 8.312, 20.142], [2.206, 3.738, 19.578], [3.355, 1.174, 12.407], [2.037, 6.409, 17.039], [3.216, 7.03, 15.647], [9.801, 8.966, 16.743], [2.736, 9.276, 13.982], [9.123, 7.972, 12.565], [2.233, 0.394, 13.49], [0.73, 2.883, 15.767], [1.519, 1.61, 16.675], [5.594, 2.598, 12.624], [6.114, 9.784, 18.557], [3.507, 5.377, 17.294], [5.396, 3.952, 16.016], [7.742, 9.834, 16.105], [0.88, 5.09, 17.441], [4.154, 0.424, 18.788], [0.023, 5.986, 20.195], [7.341, 1.16, 16.064], [5.37, 8.124, 15.016], [7.566, 9.134, 20.529], [3.728, 8.708, 15.31], [5.856, 4.486, 18.895]]}, "structure_after_r2SCAN": {"cell_angstrom": [10.5, 10.5, 30.0], "elements": "Si O Si O O O O Si Si Si O Si Si O O O O O Si O O O Si Si O O Si O O Si Si O Si O O O O O Si O O Si O O O O O Si Si O O O O Si Si O O O O O O Si Si O O O O Si O Si O O O Hf Hf O Hf Hf O Hf Hf O O O O O O O O O Hf Hf Hf O O O O O O O Hf Hf Hf Hf O O O O Hf O O O Hf O O Hf O O O O O Hf O O O O O Hf O O O O Hf O Hf Hf Hf Hf O O O O O Hf O O Ge O Gd O Ge Ge O Ge O O O O O O Gd O Ge O O Ge O", "tags": "11111001000011011001110101010110000100111000010100101100000111001011101122211121121121111122211112121112121211111212221211212212111211111211122111111111111111111111111", "positions_angstrom": [[6.014, 6.056, 9.735], [8.07, 9.409, 12.408], [0.815, 3.864, 10.964], [1.811, 3.752, 12.239], [7.238, 0.237, 10.172], [4.228, 0.771, 6.351], [3.615, 0.023, 8.706], [0.44, 6.731, 10.382], [8.544, 1.323, 6.467], [1.654, 8.799, 6.971], [7.317, 7.693, 6.448], [6.32, 3.353, 6.503], [7.094, 5.804, 12.642], [5.37, 4.586, 9.496], [10.498, 6.438, 8.892], [5.784, 6.017, 13.5], [6.794, 6.165, 11.111], [3.289, 8.769, 6.802], [4.272, 9.977, 7.321], [5.656, 0.144, 12.083], [0.697, 0.544, 12.706], [8.277, 6.766, 13.112], [1.027, 1.058, 6.182], [5.879, 3.06, 9.521], [3.034, 5.487, 8.368], [4.824, 2.044, 10.216], [7.544, 6.204, 7.091], [10.058, 7.902, 11.049], [8.376, 9.32, 8.331], [4.8, 1.491, 11.743], [7.172, 2.925, 12.137], [3.107, 3.1, 7.477], [0.102, 6.146, 7.313], [7.594, 2.522, 5.918], [7.888, 10.376, 6.051], [10.336, 2.583, 11.133], [9.104, 5.886, 6.784], [1.35, 9.315, 8.513], [2.742, 4.984, 12.794], [9.735, 0.175, 10.344], [0.12, 5.323, 11.145], [2.081, 4.222, 8.012], [1.308, 1.248, 7.788], [0.946, 4.78, 7.005], [2.177, 1.953, 5.404], [1.808, 6.229, 13.389], [8.712, 1.345, 8.111], [7.255, 0.133, 11.798], [7.343, 9.203, 7.051], [6.665, 4.953, 6.511], [7.179, 3.073, 10.505], [1.139, 9.95, 5.924], [7.899, 1.503, 12.434], [3.291, 6.191, 9.894], [8.544, 0.18, 9.235], [5.803, 9.532, 7.443], [6.145, 2.661, 7.982], [0.892, 7.412, 6.663], [7.179, 6.339, 8.67], [8.678, 2.648, 14.906], [1.456, 3.773, 9.467], [0.323, 1.038, 11.178], [2.012, 0.276, 8.899], [4.918, 3.121, 5.666], [3.467, 5.416, 11.358], [10.025, 1.533, 5.822], [1.689, 0.828, 10.341], [0.633, 6.788, 14.379], [4.694, 7.005, 9.665], [3.613, 2.255, 6.177], [2.01, 7.128, 10.271], [9.323, 4.796, 17.685], [2.606, 10.228, 22.462], [9.612, 8.556, 23.593], [0.873, 6.12, 21.984], [1.181, 0.397, 16.434], [9.51, 3.223, 21.482], [9.76, 4.036, 15.824], [9.622, 5.13, 22.49], [4.409, 5.13, 18.92], [6.309, 8.632, 19.974], [7.863, 7.311, 23.721], [1.1, 7.52, 15.776], [7.872, 1.711, 21.25], [6.11, 2.164, 23.167], [2.57, 10.715, 19.042], [3.654, 2.428, 16.864], [6.19, 2.204, 19.484], [7.091, 6.807, 16.197], [1.114, 2.521, 18.049], [4.353, 0.829, 23.0], [7.854, 0.828, 23.011], [6.11, 8.565, 23.586], [4.58, 9.556, 20.031], [4.501, 4.286, 20.918], [2.808, 1.684, 14.72], [4.578, 9.839, 16.658], [4.365, 9.751, 24.303], [9.167, 7.835, 17.874], [9.613, 2.16, 23.183], [6.574, 9.014, 16.641], [4.621, 2.895, 15.064], [0.721, 0.915, 19.267], [4.373, 6.123, 21.983], [4.235, 6.766, 20.018], [2.612, 2.164, 23.165], [7.928, 6.904, 20.02], [2.601, 7.657, 21.786], [7.944, 1.144, 19.175], [4.242, 1.82, 21.204], [1.09, 1.624, 21.153], [6.253, 7.771, 18.212], [2.694, 3.257, 21.412], [6.123, 5.137, 22.48], [2.417, 8.014, 18.103], [0.852, 0.826, 23.01], [6.103, 7.656, 21.78], [4.362, 7.309, 23.724], [10.106, 5.597, 14.712], [0.858, 9.746, 24.311], [7.686, 4.28, 12.791], [7.78, 6.17, 18.054], [7.852, 9.749, 24.311], [8.078, 2.02, 17.388], [2.622, 5.134, 22.481], [0.863, 7.305, 23.73], [7.863, 4.234, 20.983], [7.878, 6.121, 21.982], [0.797, 4.119, 20.998], [9.64, 2.365, 19.622], [10.371, 8.171, 13.818], [6.112, 10.229, 22.451], [5.368, 6.163, 15.395], [0.81, 9.347, 20.218], [0.741, 4.563, 18.866], [9.595, 8.397, 19.796], [6.153, 3.127, 21.338], [2.609, 8.56, 23.591], [3.663, 4.431, 13.996], [9.69, 10.349, 18.501], [6.043, 1.487, 15.254], [9.615, 7.653, 21.785], [9.606, 10.224, 22.465], [2.723, 8.771, 19.879], [2.682, 4.083, 19.362], [3.32, 1.274, 12.201], [2.45, 6.807, 16.841], [3.562, 7.378, 15.443], [10.206, 9.337, 16.469], [2.883, 9.547, 13.942], [9.177, 8.093, 12.532], [2.306, 0.632, 13.445], [0.95, 3.218, 15.577], [1.898, 2.018, 16.446], [5.577, 2.682, 12.631], [6.576, 10.312, 18.246], [3.984, 5.8, 17.103], [5.762, 4.27, 15.743], [8.135, 10.18, 15.824], [1.415, 5.45, 17.293], [4.581, 0.926, 18.542], [0.499, 6.402, 19.946], [7.716, 1.482, 15.783], [5.703, 8.519, 14.829], [8.007, 9.626, 20.267], [4.051, 9.067, 15.157], [6.318, 4.981, 18.628]]}, "run_times": ["melt and quench of 2 cells with the learned potential PET-MAD, 64 runs (167 atoms): 2,115 to 6,260 s each on 4 vCPUs (AMD EPYC, Intel Xeon).", "r²SCAN relaxation in VASP, 127 runs (167 atoms): 898 to 16,058 s each on 16 vCPUs (AMD EPYC, Intel Xeon).", "HSE06 single point in VASP, 4 runs (167 atoms): 1,691 to 2,529 s each on 16 vCPUs (AMD EPYC).", "r²SCAN relaxation in VASP, with no result as it passed its time limit: 24,004 s on 16 vCPUs (AMD EPYC)."]}